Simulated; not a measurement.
{"series": "Ions by the loss of X from Ga(C2H4)X3, in the gas", "what_changes": "the ligand X", "about": "These values are gathered from the members' own records, and the series may have further members that aren't given here. A pair of members is compared in the methods that have both. The methods disagree on it if two put it in opposite orders, each by more than any stated margin, and it's otherwise too close to tell if one is within that margin. Signs are counted likewise. A percentage is null where the mean size is within the margin. Agreement between methods doesn't show that they're right.", "quantities": [{"quantity": "the threshold at 0 K of dissociative attachment, with the electron on what is lost, in eV", "methods_and_checks": ["A threshold is the least energy that an electron has to bring for the parts at rest, with no barrier or resonance calculated, and a negative one means that the step gives out energy. Single points in PySCF, in a triple-zeta basis with diffuse functions (quadruple zeta for CCSD(T)), on ωB97X-D3(BJ) structures, with a shared spin–orbit shift and, unless the value is vertical, zero-point energy. A member may never have been made. Each ion has the lowest form that any start reached. Other isomers weren't searched for, and may lie lower. Thresholds of attachment aren't checked against measurements."], "members": [{"member": "e⁻ + GaH3(C2H4) → GaH2(C2H4) + H⁻ (X = H)", "ωB97M-V": 2.23, "PBE0-D3(BJ)": 2.16, "r²SCAN-D4": 2.1, "B2GP-PLYP-D3(BJ)": 2.4, "CCSD(T)": 2.29}, {"member": "e⁻ + GaMe3(C2H4) → GaMe2(C2H4) + CH3⁻ (X = Me)", "ωB97M-V": 2.71, "PBE0-D3(BJ)": 2.59, "r²SCAN-D4": 2.5, "B2GP-PLYP-D3(BJ)": 2.74, "CCSD(T)": 2.73}, {"member": "e⁻ + GaF3(C2H4) → GaF2(C2H4) + F⁻ (X = F)", "ωB97M-V": 1.95, "PBE0-D3(BJ)": 1.76, "r²SCAN-D4": 1.79, "B2GP-PLYP-D3(BJ)": 1.93, "CCSD(T)": 2.04}, {"member": "e⁻ + GaCl3(C2H4) → GaCl2(C2H4) + Cl⁻ (X = Cl)", "ωB97M-V": 0.57, "PBE0-D3(BJ)": 0.45, "r²SCAN-D4": 0.41, "B2GP-PLYP-D3(BJ)": 0.62, "CCSD(T)": 0.63}, {"member": "e⁻ + GaBr3(C2H4) → GaBr2(C2H4) + Br⁻ (X = Br)", "ωB97M-V": 0.23, "PBE0-D3(BJ)": 0.13, "r²SCAN-D4": 0.06, "B2GP-PLYP-D3(BJ)": 0.31, "CCSD(T)": 0.25}], "agreement": {"margin": 0.05, "all methods": {"on_each_member's_sign": {"agree": 5, "disagree": 0}, "on_each_pair's_order": {"agree": 10, "disagree": 0}}, "PBE0-D3(BJ) against ωB97M-V": {"on_each_member's_sign": {"agree": 5, "disagree": 0}, "on_each_pair's_order": {"agree": 10, "disagree": 0}, "mean_difference": -0.12, "mean_absolute_difference_as_percent_of_the_mean_size": 7.8, "mean_absolute_difference_in_changes_between_members_as_percent_of_their_mean_size": 3.9}, "r²SCAN-D4 against ωB97M-V": {"on_each_member's_sign": {"agree": 5, "disagree": 0}, "on_each_pair's_order": {"agree": 10, "disagree": 0}, "mean_difference": -0.166, "mean_absolute_difference_as_percent_of_the_mean_size": 10.8, "mean_absolute_difference_in_changes_between_members_as_percent_of_their_mean_size": 2.6}, "B2GP-PLYP-D3(BJ) against ωB97M-V": {"on_each_member's_sign": {"agree": 5, "disagree": 0}, "on_each_pair's_order": {"agree": 10, "disagree": 0}, "mean_difference": 0.062, "mean_absolute_difference_as_percent_of_the_mean_size": 4.6, "mean_absolute_difference_in_changes_between_members_as_percent_of_their_mean_size": 6.5}, "CCSD(T) against ωB97M-V": {"on_each_member's_sign": {"agree": 5, "disagree": 0}, "on_each_pair's_order": {"agree": 10, "disagree": 0}, "mean_difference": 0.05, "mean_absolute_difference_as_percent_of_the_mean_size": 3.3, "mean_absolute_difference_in_changes_between_members_as_percent_of_their_mean_size": 2.7}}}, {"quantity": "the threshold at 0 K of dissociative ionisation, in eV", "methods_and_checks": ["A threshold is the least energy that an electron has to bring for the parts at rest, with no barrier or resonance calculated, and a negative one means that the step gives out energy. Single points in PySCF, in a triple-zeta basis with diffuse functions (quadruple zeta for CCSD(T)), on ωB97X-D3(BJ) structures, with a shared spin–orbit shift and, unless the value is vertical, zero-point energy. A member may never have been made. Each ion has the lowest form that any start reached. Other isomers weren't searched for, and may lie lower. The check that follows covers only the members that are marked as within it. On 16 measured thresholds of dissociative ionisation (of halomethanes, three hydrides and three carbonyls), ωB97M-V is off by a mean of 0.25 eV (2.1%), which passes the limit of 3% that was set beforehand, as do its trends."], "members": [{"member": "e⁻ + GaH3(C2H4) → GaH2(C2H4)⁺ + H + 2 e⁻ (X = H)", "ωB97M-V": 9.5, "PBE0-D3(BJ)": 9.41, "r²SCAN-D4": 9.54, "B2GP-PLYP-D3(BJ)": 9.42, "CCSD(T)": 9.57}, {"member": "e⁻ + GaMe3(C2H4) → GaMe2(C2H4)⁺ + CH3 + 2 e⁻ (X = Me)", "ωB97M-V": 8.61, "PBE0-D3(BJ)": 8.5, "r²SCAN-D4": 8.44, "B2GP-PLYP-D3(BJ)": 8.54, "CCSD(T)": 8.7}, {"member": "e⁻ + GaF3(C2H4) → GaF2(C2H4)⁺ + F + 2 e⁻ (X = F)", "ωB97M-V": 12.88, "PBE0-D3(BJ)": 12.75, "r²SCAN-D4": 12.93, "B2GP-PLYP-D3(BJ)": 12.9, "CCSD(T)": 13.02}, {"member": "e⁻ + GaCl3(C2H4) → GaCl2(C2H4)⁺ + Cl + 2 e⁻ (X = Cl)", "ωB97M-V": 11.23, "PBE0-D3(BJ)": 11.19, "r²SCAN-D4": 11.26, "B2GP-PLYP-D3(BJ)": 11.2, "CCSD(T)": 11.26}, {"member": "e⁻ + GaBr3(C2H4) → GaBr2(C2H4)⁺ + Br + 2 e⁻ (X = Br)", "ωB97M-V": 10.38, "PBE0-D3(BJ)": 10.43, "r²SCAN-D4": 10.49, "B2GP-PLYP-D3(BJ)": 10.43, "CCSD(T)": 10.45}], "agreement": {"margin": 0.05, "all methods": {"on_each_member's_sign": {"agree": 5, "disagree": 0}, "on_each_pair's_order": {"agree": 10, "disagree": 0}}, "PBE0-D3(BJ) against ωB97M-V": {"on_each_member's_sign": {"agree": 5, "disagree": 0}, "on_each_pair's_order": {"agree": 10, "disagree": 0}, "mean_difference": -0.064, "mean_absolute_difference_as_percent_of_the_mean_size": 0.8, "mean_absolute_difference_in_changes_between_members_as_percent_of_their_mean_size": 4.2}, "r²SCAN-D4 against ωB97M-V": {"on_each_member's_sign": {"agree": 5, "disagree": 0}, "on_each_pair's_order": {"agree": 10, "disagree": 0}, "mean_difference": 0.012, "mean_absolute_difference_as_percent_of_the_mean_size": 0.8, "mean_absolute_difference_in_changes_between_members_as_percent_of_their_mean_size": 5.6}, "B2GP-PLYP-D3(BJ) against ωB97M-V": {"on_each_member's_sign": {"agree": 5, "disagree": 0}, "on_each_pair's_order": {"agree": 10, "disagree": 0}, "mean_difference": -0.022, "mean_absolute_difference_as_percent_of_the_mean_size": 0.5, "mean_absolute_difference_in_changes_between_members_as_percent_of_their_mean_size": 3.4}, "CCSD(T) against ωB97M-V": {"on_each_member's_sign": {"agree": 5, "disagree": 0}, "on_each_pair's_order": {"agree": 10, "disagree": 0}, "mean_difference": 0.08, "mean_absolute_difference_as_percent_of_the_mean_size": 0.8, "mean_absolute_difference_in_changes_between_members_as_percent_of_their_mean_size": 2.3}}}, {"quantity": "the threshold at 0 K of dissociative attachment, with the electron on what remains, in eV", "methods_and_checks": ["A threshold is the least energy that an electron has to bring for the parts at rest, with no barrier or resonance calculated, and a negative one means that the step gives out energy. Single points in PySCF, in a triple-zeta basis with diffuse functions (quadruple zeta for CCSD(T)), on ωB97X-D3(BJ) structures, with a shared spin–orbit shift and, unless the value is vertical, zero-point energy. A member may never have been made. Each ion has the lowest form that any start reached. Other isomers weren't searched for, and may lie lower. Thresholds of attachment aren't checked against measurements."], "members": [{"member": "e⁻ + GaH3(C2H4) → GaH2(C2H4)⁻ + H (X = H)", "ωB97M-V": 1.74, "PBE0-D3(BJ)": 1.59, "r²SCAN-D4": 1.63, "B2GP-PLYP-D3(BJ)": 1.72, "CCSD(T)": 1.67}, {"member": "e⁻ + GaMe3(C2H4) → GaMe2(C2H4)⁻ + CH3 (X = Me)", "ωB97M-V": 1.7, "PBE0-D3(BJ)": 1.59, "r²SCAN-D4": 1.45, "B2GP-PLYP-D3(BJ)": 1.69, "CCSD(T)": 1.61}, {"member": "e⁻ + GaF3(C2H4) → GaF2(C2H4)⁻ (as loosely held pieces) + F (X = F)", "note": "GaF2(C2H4)⁻ has 2 stretched or broken Ga–C bonds (4.47, 4.49 Å). Without the long bonds, its pieces are GaF2 (Hirshfeld charge -0.88) and C2H4 (Hirshfeld charge -0.12). So this value isn't comparable with an intact ion's.", "ωB97M-V": 2.61, "PBE0-D3(BJ)": 2.63, "r²SCAN-D4": 2.79, "B2GP-PLYP-D3(BJ)": 2.77, "CCSD(T)": 2.78}, {"member": "e⁻ + GaCl3(C2H4) → GaCl2(C2H4)⁻ (as loosely held pieces) + Cl (X = Cl)", "note": "GaCl2(C2H4)⁻ has 2 stretched or broken Ga–C bonds (3.94, 4.18 Å). Without the long bonds, its pieces are GaCl2 (Hirshfeld charge -0.92) and C2H4 (Hirshfeld charge -0.08). So this value isn't comparable with an intact ion's.", "ωB97M-V": 1.3, "PBE0-D3(BJ)": 1.39, "r²SCAN-D4": 1.46, "B2GP-PLYP-D3(BJ)": 1.39, "CCSD(T)": 1.33}, {"member": "e⁻ + GaBr3(C2H4) → GaBr2(C2H4)⁻ (as loosely held pieces) + Br (X = Br)", "note": "GaBr2(C2H4)⁻ has 2 stretched or broken Ga–C bonds (3.37, 3.40 Å). Without the long bonds, its pieces are GaBr2 (Hirshfeld charge -0.92) and C2H4 (Hirshfeld charge -0.08). So this value isn't comparable with an intact ion's.", "ωB97M-V": 0.5, "PBE0-D3(BJ)": 0.7, "r²SCAN-D4": 0.76, "B2GP-PLYP-D3(BJ)": 0.69, "CCSD(T)": 0.59}], "agreement": {"margin": 0.05, "all methods": {"on_each_member's_sign": {"agree": 5, "disagree": 0}, "on_each_pair's_order": {"agree": 8, "disagree": 0, "too_close_to_tell": 2}}, "PBE0-D3(BJ) against ωB97M-V": {"on_each_member's_sign": {"agree": 5, "disagree": 0}, "on_each_pair's_order": {"agree": 9, "disagree": 0, "too_close_to_tell": 1}, "mean_difference": 0.01, "mean_absolute_difference_as_percent_of_the_mean_size": 7.3, "mean_absolute_difference_in_changes_between_members_as_percent_of_their_mean_size": 19.3}, "r²SCAN-D4 against ωB97M-V": {"on_each_member's_sign": {"agree": 5, "disagree": 0}, "on_each_pair's_order": {"agree": 8, "disagree": 0, "too_close_to_tell": 2}, "mean_difference": 0.048, "mean_absolute_difference_as_percent_of_the_mean_size": 12.2, "mean_absolute_difference_in_changes_between_members_as_percent_of_their_mean_size": 28.1}, "B2GP-PLYP-D3(BJ) against ωB97M-V": {"on_each_member's_sign": {"agree": 5, "disagree": 0}, "on_each_pair's_order": {"agree": 9, "disagree": 0, "too_close_to_tell": 1}, "mean_difference": 0.082, "mean_absolute_difference_as_percent_of_the_mean_size": 6.0, "mean_absolute_difference_in_changes_between_members_as_percent_of_their_mean_size": 12.7}, "CCSD(T) against ωB97M-V": {"on_each_member's_sign": {"agree": 5, "disagree": 0}, "on_each_pair's_order": {"agree": 9, "disagree": 0, "too_close_to_tell": 1}, "mean_difference": 0.026, "mean_absolute_difference_as_percent_of_the_mean_size": 5.7, "mean_absolute_difference_in_changes_between_members_as_percent_of_their_mean_size": 14.6}}}]}